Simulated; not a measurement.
{"formula": "BaLaBS4", "space_group": "P2_1/m", "property": "refractive index and optical absorption", "method": {"name": "r²SCAN by independent particles, moved to HSE06's gap, without excitons, local fields, phonons or spin–orbit coupling", "program": "dft", "known_error": "In our tests on 54 crystals with direct gaps over 1.2 eV, it missed the refractive index measured below the gap by 3% on average, while Abbe numbers were about a quarter too high, and absorption near the edge was often only half the measured."}, "notes": ["r²SCAN misplaces the f levels of La, so the transitions from or to them are unreliable.", "The onsets share the error of HSE06's gap. In our tests on 150 semiconductors to which it gave 1 to 4 eV, HSE06 missed the measured gap by 0.3 eV on average, and was up to about 1 eV too narrow in ionic ones.", "Coordinates of k are in the reciprocal axes of the conventional cell.", "The remaining notes are on the crystal's structure and ground state.", "The gap in r²SCAN is typically 20 to 30% too narrow, by our tests."], "structure": {"cell": {"a": 6.136, "b": 6.484, "c": 8.634, "beta": 108.96}, "sites": [["Ba", "2e", 0.2011, 0.25, 0.4206], ["La", "2e", 0.281, 0.25, 0.9552], ["B", "2e", 0.6961, 0.25, 0.7986], ["S", "2e", 0.8564, 0.25, 0.0383], ["S", "2e", 0.8943, 0.25, 0.6622], ["S", "4f", 0.4991, 0.509, 0.2482]], "relaxed_in": "r²SCAN", "starting_structure": "a calculated one from the Alexandria database"}, "values": {"refractive_index_at_long_wavelengths": 2.36, "electronic_permittivity": 5.55, "refractive_index_at_589_nm": 2.47, "refractive_index_at_589_nm_by_polarisation": {"at 54° from c": 2.44, "along b": 2.45, "at 35° from a": 2.5}, "birefringence_at_long_wavelengths": 0.052, "birefringence_at_589_nm": 0.062, "abbe_number": 16, "onset_of_direct_absorption_at_1_per_μm_eV": 3.49, "onset_above_band_gap_eV": 0.38, "onset_of_direct_absorption_at_10_per_μm_eV": 4.0, "direct_absorption_at_589_nm_per_μm": 0, "efficiency_of_an_ideal_solar_cell_0.5_μm_thick_by_direct_absorption_percent": 1.4}, "ground_state": {"method": "r²SCAN", "program": "dft", "energy_above_hull_meV_per_atom": 0, "magnetic_order": "none"}, "notes_on_the_results": {"notes": ["Every transition is moved up by 0.53 eV, which makes the least direct gap 3.25 eV, as in HSE06. The band gap in HSE06 is 3.10 eV, and without phonons nothing is absorbed between the two.", "The transition across r²SCAN's least direct gap, at a point near k = (0.26, 0, −0.01), is weak: its Kane energy 2|p|²/m is 0.06 eV, as a mean over polarisations. The first transition at that point whose mean Kane energy is 1 eV or more lies 0.33 eV higher.", "Some polarisation reaches 1 per μm at 3.38 eV, and at 3.66 eV all of them do, a spread of 0.28 eV. The first polarisation lies along b and the last at 43° from a, 90° apart.", "Up to 10 eV, the mean ε₂, smoothed, has a peak of 8.4 at 7.8 eV.", "Sunlight (AM1.5G) offers 1.4 mA/cm² above the band gap of 3.10 eV, of which a film 500 nm thick on a mirror, with no reflection at its front, absorbs 0.6 by direct transitions. With only the radiative loss of a perfect absorber with that gap, a film's efficiency would be 1.4%."]}, "run_times": {"this_property": ["HSE06 single point with band energies (14 atoms, 30 k-points, bands at 6 k-points): 25 s on 16 vCPUs (AMD EPYC).", "r²SCAN single point with independent-particle optics, 2 runs (14 atoms, 60 k-points): 26 s (1 k-point for the optics, 62 empty bands) and 6.7 min (95 empty bands) on 4 vCPUs (AMD EPYC).", "Together these used 35 vCPU-minutes."]}}